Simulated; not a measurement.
{"material": "amorphous Si₅₁P₂₆Li₂₃ oxide", "family": "silicate glasses and oxynitrides", "design": {"base": "Si", "second": "Li", "second_percent": 23, "third": "P", "third_percent": 26, "fourth": null, "fourth_percent": 0, "nitrogen": 0}, "nominal_atomic_percent": {"Li": 8.26, "O": 64.09, "P": 9.34, "Si": 18.31}, "method": "One cell of this glass, which learned potentials quenched from the melt and DFT then relaxed. One cell's values scatter about the glass's. Springs kept the hot anions from pairing. So fast a quench leaves more disorder than a real glass has, and the composition may really crystallise or unmix. VASP then calculated the cells in r²SCAN+rVV10 at one k-point, without spin. A cell counts as relaxed if no force is over 0.15 eV/Å. A learned potential proposes how the ions follow a strain or a field, and directions in which it slides are pinned. That can leave one cell's modulus a fifth too high. The moduli are Voigt's averages, an upper bound. Neighbours are counted within 1.32 times the cation's usual distance to its three nearest anions, and their means are over the cations. The mean bond length averages each kind of bond's median. The formation energy is from the elements' crystals and molecules, whose runs had their own cutoff and k-meshes, with no correction. The electrons' responses are plain r²SCAN's. The spectrum is of independent electrons on a finer mesh, with the empty bands raised by HSE06's shift. Tauc's line is fitted where α is 30,000 to 200,000 per cm, and no gap is given where it ends well below the cells' lowest transitions. The index is at 633 nm, from ε∞ in a finite field, with that spectrum's dispersion.", "check_against_measurements": {"summary": "Against measurements on dense films and bulk glasses of oxides and oxynitrides, this method's mean error, and its root-mean-square error in a change, were: density 1% low and 5% (45 cases); Young's modulus 18% low and 21% (29 cases); index 1% high and 3% (34 cases); dielectric constant κ 3% low and 37% (76 cases); Tauc gap 13% low and 23% (31 cases, and 1 with no value). Over amorphous materials of all sorts, they were 1% high and 2% for 50 bond lengths, and 1% high and 13% for 53 coordination numbers. No formation energy or thermal conductivity was compared.", "properties": {"density": {"bar": "met", "least_change_taken_as_resolved": "12%"}, "Young's modulus": {"bar": "missed, with an error in a change of 21% (23% among films), against a bar of 11% and 64% for predicting no change", "least_change_taken_as_resolved": "26%"}, "refractive index": {"bar": "missed, with an error in a change of 4.1% among films, against a bar of 3.5% and 19% for predicting no change", "least_change_taken_as_resolved": "7%"}, "dielectric constant κ": {"bar": "missed, with an error in a change of 37% (45% among films), against a bar of 15% and 90% for predicting no change", "least_change_taken_as_resolved": "45%"}, "Tauc gap": {"bar": "missed, with an error in a change of 23%, against a bar of 9% and 39% for predicting no change", "least_change_taken_as_resolved": "26%"}, "mean bond length": {"bar": "missed, with an error in a change of 2.7% among films, against a bar of 2% and 22% for predicting no change", "least_change_taken_as_resolved": "4%"}, "mean coordination number": {"bar": "missed, with an error in a change of 13% (15% among films), against a bar of 10% and 69% for predicting no change", "least_change_taken_as_resolved": "17%"}}}, "atoms_in_the_cell": {"Li": 8, "O": 65, "P": 10, "Si": 18}, "density_g_per_cm3": 2.368, "youngs_modulus_gpa": 55.012, "mean_coordination": 3.889, "mean_bond_length_angstrom": 1.661, "formation_energy_ev_per_atom": -2.693, "static_dielectric_constant": 4.805, "refractive_index": 1.505, "tauc_gap_ev": 7.293, "bulk_modulus_gpa": 32.063, "shear_modulus_gpa": 22.657, "electronic_dielectric_constant": 2.239, "hse06_gap_between_levels_at_gamma_ev": 6.065, "failures": [], "structure_from_the_learned_potential": {"cubic_cell_side_angstrom": 10.969, "positions_angstrom": {"Li": [[7.487, 6.799, 2.974], [7.617, 0.229, 5.178], [4.994, 5.968, 1.663], [4.562, 3.414, 10.904], [9.119, 1.658, 2.678], [6.793, 4.107, 10.101], [8.846, 4.82, 1.397], [1.256, 0.667, 1.619]], "O": [[6.692, 5.127, 2.089], [10.314, 0.665, 1.384], [8.148, 3.106, 2.2], [9.164, 0.791, 10.088], [1.154, 1.805, 3.445], [3.898, 9.273, 2.3], [1.083, 5.567, 0.544], [10.61, 7.659, 7.695], [5.549, 2.561, 7.722], [1.258, 4.902, 6.959], [9.879, 3.965, 6.179], [0.565, 1.526, 9.039], [9.206, 2.661, 8.364], [1.684, 3.472, 10.371], [4.929, 6.925, 9.167], [5.651, 7.776, 1.198], [5.548, 3.655, 5.486], [1.535, 3.588, 1.888], [2.499, 0.932, 5.584], [10.227, 9.665, 10.76], [10.649, 6.387, 5.4], [6.134, 9.239, 9.29], [4.85, 1.324, 4.622], [3.614, 9.698, 9.347], [7.609, 7.135, 9.097], [4.062, 9.868, 4.892], [9.359, 5.367, 8.294], [3.174, 1.996, 8.797], [6.051, 7.769, 7.015], [2.404, 8.044, 4.177], [7.238, 9.551, 5.767], [6.22, 3.126, 0.565], [0.011, 0.413, 5.33], [5.031, 4.473, 9.418], [5.348, 0.615, 9.485], [10.086, 9.082, 5.686], [5.713, 2.969, 2.921], [8.427, 8.562, 2.6], [1.167, 8.35, 9.627], [8.321, 7.277, 6.251], [9.898, 7.092, 10.314], [2.234, 7.491, 7.23], [2.69, 5.896, 5.275], [0.765, 4.1, 4.451], [2.247, 1.01, 0.169], [6.508, 7.409, 4.541], [1.575, 6.123, 3.021], [8.264, 5.014, 10.606], [8.28, 0.085, 3.389], [4.06, 6.364, 3.207], [4.218, 5.499, 7.168], [1.862, 10.418, 3.489], [2.743, 5.647, 8.903], [6.27, 9.911, 2.516], [3.294, 3.367, 3.944], [9.982, 5.883, 2.293], [8.127, 10.47, 0.944], [4.496, 0.309, 7.087], [0.556, 7.914, 1.258], [7.37, 4.098, 7.154], [9.756, 0.165, 7.589], [1.041, 9.816, 7.333], [3.478, 4.678, 0.762], [5.138, 10.157, 0.409], [7.299, 1.862, 6.001]], "P": [[4.936, 10.096, 9.803], [7.003, 8.079, 5.766], [6.756, 3.618, 1.896], [6.488, 2.97, 6.539], [2.032, 4.364, 0.614], [9.523, 10.903, 0.356], [2.785, 6.55, 3.907], [4.264, 5.561, 8.753], [5.271, 9.132, 1.587], [7.895, 9.925, 2.494]], "Si": [[4.559, 1.388, 8.277], [9.974, 1.301, 8.732], [9.0, 4.021, 7.521], [1.925, 1.875, 9.891], [1.743, 3.322, 3.472], [10.689, 10.328, 6.529], [0.406, 6.387, 1.868], [2.565, 5.899, 7.028], [3.099, 9.392, 3.703], [4.011, 0.348, 5.578], [8.781, 6.129, 9.644], [0.183, 4.874, 5.738], [1.351, 0.625, 4.506], [1.107, 8.323, 8.014], [9.904, 7.56, 6.237], [0.003, 8.19, 10.729], [6.23, 7.739, 8.616], [4.819, 2.888, 4.215]]}}, "structure_relaxed_by_dft": {"cubic_cell_side_angstrom": 11.024, "positions_angstrom": {"Li": [[7.468, 6.877, 2.98], [7.643, 0.212, 5.178], [4.996, 6.009, 1.68], [4.553, 3.458, 10.957], [9.133, 1.683, 2.674], [6.8, 4.133, 10.192], [8.875, 4.894, 1.425], [1.262, 0.71, 1.624]], "O": [[6.733, 5.198, 2.098], [10.363, 0.667, 1.388], [8.169, 3.16, 2.208], [9.268, 0.785, 10.127], [1.191, 1.816, 3.476], [3.928, 9.308, 2.346], [1.063, 5.545, 0.569], [10.671, 7.689, 7.713], [5.667, 2.535, 7.855], [1.263, 4.931, 6.979], [9.934, 4.005, 6.208], [0.601, 1.561, 9.079], [9.296, 2.672, 8.392], [1.753, 3.475, 10.455], [4.955, 6.927, 9.182], [5.656, 7.812, 1.209], [5.523, 3.601, 5.619], [1.61, 3.594, 1.915], [2.521, 0.934, 5.619], [10.286, 9.707, 10.838], [10.707, 6.423, 5.418], [6.128, 9.238, 9.353], [4.855, 1.319, 4.593], [3.615, 9.714, 9.274], [7.642, 7.157, 9.138], [4.081, 9.914, 4.936], [9.395, 5.384, 8.347], [3.222, 2.004, 8.851], [6.109, 7.8, 7.049], [2.417, 8.081, 4.186], [7.292, 9.591, 5.82], [6.192, 3.185, 0.636], [0.027, 0.41, 5.355], [5.029, 4.488, 9.45], [5.351, 0.55, 9.528], [10.148, 9.131, 5.712], [5.782, 3.091, 3.029], [8.42, 8.63, 2.565], [1.15, 8.393, 9.663], [8.376, 7.323, 6.276], [9.932, 7.138, 10.345], [2.243, 7.527, 7.268], [2.681, 5.942, 5.295], [0.782, 4.128, 4.469], [2.268, 0.996, 0.159], [6.549, 7.468, 4.578], [1.607, 6.155, 3.024], [8.295, 5.048, 10.667], [8.27, 0.091, 3.359], [4.082, 6.394, 3.252], [4.213, 5.511, 7.2], [1.888, 10.47, 3.53], [2.752, 5.681, 8.948], [6.282, 9.998, 2.422], [3.318, 3.393, 3.999], [10.049, 5.92, 2.335], [8.18, 10.541, 0.91], [4.549, 0.364, 7.093], [0.57, 7.92, 1.235], [7.43, 4.08, 7.18], [9.847, 0.169, 7.633], [1.052, 9.853, 7.357], [3.491, 4.757, 0.766], [5.018, 10.129, 0.365], [7.318, 1.84, 6.039]], "P": [[4.91, 10.093, 9.809], [7.057, 8.122, 5.804], [6.778, 3.688, 1.941], [6.533, 2.94, 6.618], [2.058, 4.385, 0.637], [9.591, 10.958, 0.35], [2.798, 6.587, 3.927], [4.266, 5.575, 8.783], [5.258, 9.169, 1.572], [7.903, 9.995, 2.448]], "Si": [[4.606, 1.385, 8.332], [10.066, 1.313, 8.769], [9.06, 4.037, 7.558], [1.962, 1.881, 9.94], [1.772, 3.338, 3.508], [10.756, 10.376, 6.556], [0.417, 6.411, 1.883], [2.566, 5.936, 7.05], [3.121, 9.436, 3.743], [4.039, 0.358, 5.591], [8.817, 6.156, 9.691], [0.184, 4.906, 5.753], [1.372, 0.629, 4.536], [1.11, 8.361, 8.047], [9.962, 7.603, 6.253], [11.016, 8.224, 10.774], [6.259, 7.751, 8.652], [4.843, 2.907, 4.276]]}}, "run_times": ["melt and quench on the learned potential PET-MAD-S 1.6 (with VASP's single points, to correct its pressure), 6 runs (101 to 104 atoms): 7,236 to 11,469 s each on 4 vCPUs (AMD EPYC).", "r²SCAN+rVV10 relaxation in VASP, 6 runs (101 to 104 atoms): 268 to 1,427 s each on 16 vCPUs (AMD EPYC, Intel Xeon).", "r²SCAN response to a field in VASP, 4 runs (101 to 102 atoms): 631 to 1,847 s each on 16 vCPUs (AMD EPYC, Intel Xeon).", "r²SCAN response to a field in VASP (again, by damped steps, as the Born charges had missed their sum rule), 3 runs (101 to 102 atoms): 1,430 to 2,317 s each on 16 vCPUs (AMD EPYC, Intel Xeon).", "r²SCAN+rVV10 force constants in VASP, 4 runs (101 to 102 atoms): 452 to 843 s each on 16 vCPUs (AMD EPYC, Intel Xeon).", "r²SCAN+rVV10 elastic constants in VASP, 6 runs (101 to 104 atoms): 625 to 1,243 s each on 16 vCPUs (AMD EPYC, Intel Xeon).", "HSE06 levels in VASP, 4 runs (101 to 102 atoms): 145 to 185 s each on 16 vCPUs (AMD EPYC).", "r²SCAN optical spectrum in VASP, 4 runs (101 to 102 atoms): 459 to 785 s each on 16 vCPUs (AMD EPYC, Intel Xeon)."]}